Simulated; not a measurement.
{"formula": "Y2C", "space_group": "R-3m", "property": "core-level shift in X-ray photoemission", "of": {"line": "C 1s", "reference": "graphite, in space group 194"}, "method": {"name": "r²SCAN without spin–orbit coupling, with a core electron lifted to the Fermi level on one atom in a supercell of 48 atoms, and the valence electrons relaxed (ΔSCF). Our own script subtracts the reference crystal's result", "program": "VASP 6.6.1", "known_error": "Our only tests on magnets were ten lines of Fe, Co, Ni, NiO, Co₃Sn₂S₂, CuBi₂O₄ and VN (to which r²SCAN gives moments), of which divalent Cu's lay 1.5 eV below the measured one, and the others from 0.7 below to 0.4 above, while in ionic oxides without moments most lines were about 1 eV too high."}, "notes": ["A positive shift is a higher binding energy than the reference's. The initial-state part is from the level's depth in the ground state, and the screening part is positive where the hole is screened less well than in the reference. Satellites, vibrations and surfaces are left out.", "The level's depth is from the crystal's own cell, and the screening part from two runs of the supercell with the same settings, with the hole and without. There the hole's atom is a species of its own, and the others may have softer PAW files.", "The reference was calculated at its measured structure."], "caution": "The crystal's structure or ground state is in some doubt; see the notes after the results.", "values": {"binding_energy_from_the_fermi_level_eV": 281.2, "binding_energy_shift_eV": -3.2, "initial_state_part_eV": -1.8, "screening_part_eV": -1.4, "counted_from": "the Fermi level", "reference_counted_from": "the Fermi level"}, "structure": {"cell": {"a": 3.609, "c": 18.311}, "sites": [["Y", "6c", 0, 0, 0.2601], ["C", "3a", 0, 0, 0]], "relaxed_in": "r²SCAN+rVV10", "starting_structure": "a measured one from the Crystallography Open Database"}, "ground_state": {"method": "r²SCAN+rVV10", "program": "our DFT code", "energy_above_hull_meV_per_atom": 0, "magnetic_order": "ferromagnetic"}, "notes_on_the_results": {"notes": ["The spins were started in the crystal's ferromagnetic order. The reference, graphite, is calculated with no moments allowed, so any shift includes what the moments themselves do.", "The remaining notes are on the crystal's structure and ground state.", "Learned potentials relaxed some other structures of this formula and put them higher, and DFT didn't calculate them, so one may still be lower.", "DFT often gives a metal weak moments that the real one lacks, so this one's may not be real."]}, "run_times": {"this_property": ["VASP, r²SCAN ground state with its core levels, 2 runs: 23 s (4 atoms, 7,290 k-points) and 2.2 min (3 atoms, 2,916 k-points, spin-polarised) on 16 vCPUs (AMD EPYC).", "VASP, r²SCAN ΔSCF core-level binding energy from a ground state and a core-hole run, 2 runs: 6.3 min (96 atoms, 48 k-points) and 18 min (48 atoms, 3×3×3 k-mesh, spin-polarised) on 16 vCPUs (AMD EPYC).", "Together these used 7.1 vCPU-hours.", "Its runs, timed or not, include those on its reference."]}}